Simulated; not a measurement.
{"formula": "C33H24N4", "space_group": "P1", "property": "spin–orbit splittings at the band edges", "method": {"name": "r²SCAN with spin–orbit coupling", "program": "dft", "known_error": "In our tests on 11 semiconductors with no atom heavier than tellurium, r²SCAN's split-off energies were typically 5% under the measured ones (in Carrier and Wei, arXiv:cond-mat/0403409), while its gaps are usually too narrow, and its spin splittings have had only one test against measurement (Sakano et al., arXiv:1205.3005)."}, "notes": ["The bands, and so the gap, were made self-consistent with spin–orbit coupling, with no atom moved.", "Coordinates of k are in the reciprocal axes of the conventional cell.", "The remaining notes are on the crystal's structure and ground state.", "In a crystal of molecules, the gap in r²SCAN+rVV10 was typically 35 to 45% narrower than by G₀W₀ in our tests."], "values": {"r²SCAN_gap_without_the_coupling_eV": 2.14, "r²SCAN_gap_with_the_coupling_eV": 2.14, "valence_top_at": "zone-boundary point k = (0.5, 0.5, 0.5)", "conduction_bottom_at": "zone-boundary point k = (0, 0, 0.5)", "valence_spin_splitting_meV": 0, "valence_spin_splitting_coefficient_α_eV_Å": "under 0.05", "conduction_spin_splitting_meV": 0, "conduction_spin_splitting_coefficient_α_eV_Å": "under 0.05"}, "structure": {"cell": {"a": 4.54, "b": 5.862, "c": 21.87, "alpha": 89.31, "beta": 88.36, "gamma": 78.7}, "sites": [["C", "1a", 0, 0, 0], ["C", "1a", 0.0155, 0.4119, 0.2755], ["C", "1a", 0.0191, 0.7161, 0.6233], ["C", "1a", 0.0428, 0.2378, 0.7902], ["C", "1a", 0.1175, 0.3829, 0.8336], ["C", "1a", 0.1192, 0.8553, 0.5772], ["C", "1a", 0.1911, 0.0029, 0.7878], ["C", "1a", 0.2778, 0.15, 0.489], ["C", "1a", 0.3263, 0.0259, 0.0792], ["C", "1a", 0.3408, 0.2978, 0.8762], ["C", "1a", 0.3523, 0.3083, 0.4415], ["C", "1a", 0.3579, 0.7707, 0.5355], ["C", "1a", 0.4097, 0.1777, 0.1212], ["C", "1a", 0.4091, 0.9155, 0.8287], ["C", "1a", 0.4301, 0.4408, 0.9208], ["C", "1a", 0.4402, 0.9175, 0.4922], ["C", "1a", 0.4726, 0.7919, 0.0806], ["C", "1a", 0.4876, 0.0591, 0.8746], ["C", "1a", 0.5317, 0.6225, 0.3493], ["C", "1a", 0.6265, 0.0989, 0.164], ["C", "1a", 0.6401, 0.7462, 0.3023], ["C", "1a", 0.6511, 0.3474, 0.9598], ["C", "1a", 0.6653, 0.3889, 0.3601], ["C", "1a", 0.6909, 0.7143, 0.1231], ["C", "1a", 0.6523, 0.0469, 0.6589], ["C", "1a", 0.7696, 0.8659, 0.1659], ["C", "1a", 0.7447, 0.186, 0.6144], ["C", "1a", 0.7749, 0.1066, 0.9565], ["C", "1a", 0.7891, 0.8099, 0.6633], ["C", "1a", 0.882, 0.6431, 0.2643], ["C", "1a", 0.9097, 0.2872, 0.3227], ["C", "1a", 0.9999, 0.7793, 0.2134], ["C", "1a", 0.9773, 0.0944, 0.5719], ["H", "1a", 0.0062, 0.5642, 0.8367], ["H", "1a", 0.0761, 0.9288, 0.2324], ["H", "1a", 0.0648, 0.8104, 0.9969], ["H", "1a", 0.1236, 0.5334, 0.626], ["H", "1a", 0.1975, 0.6701, 0.1919], ["H", "1a", 0.1307, 0.8909, 0.7531], ["H", "1a", 0.2064, 0.3301, 0.2471], ["H", "1a", 0.2003, 0.4781, 0.4399], ["H", "1a", 0.3008, 0.3594, 0.1191], ["H", "1a", 0.3254, 0.6235, 0.9222], ["H", "1a", 0.3432, 0.7083, 0.3775], ["H", "1a", 0.4158, 0.6691, 0.0485], ["H", "1a", 0.4759, 0.5914, 0.5382], ["H", "1a", 0.5231, 0.735, 0.8272], ["H", "1a", 0.4719, 0.1185, 0.6909], ["H", "1a", 0.5372, 0.9275, 0.295], ["H", "1a", 0.6252, 0.8627, 0.4599], ["H", "1a", 0.6894, 0.22, 0.196], ["H", "1a", 0.6424, 0.3685, 0.6105], ["H", "1a", 0.7373, 0.4496, 0.9933], ["H", "1a", 0.7108, 0.702, 0.6985], ["H", "1a", 0.8014, 0.5323, 0.1229], ["H", "1a", 0.8685, 0.3015, 0.7578], ["H", "1a", 1.0137, 0.1079, 0.3322], ["N", "1a", 0.0548, 0.2371, 0.5276], ["N", "1a", 0.1059, 0.1246, 0.0382], ["N", "1a", 0.581, 0.2443, 0.4057], ["N", "1a", 0.6975, 0.9655, 0.9155]], "relaxed_in": "r²SCAN+rVV10", "starting_structure": "a measured one from the Crystallography Open Database"}, "ground_state": {"method": "r²SCAN+rVV10", "program": "dft", "energy_above_hull_meV_per_atom": 195, "magnetic_order": "none"}, "notes_on_the_results": {"notes": ["Without the coupling, neither edge is a threefold level that lies clear of the other bands, so no split-off energy is given.", "Spins at the valence edge: the band's two branches lie within 1 meV of each other. Near the zone-boundary point k = (0.5, 0.5, 0.5) they have no splitting that is linear in k, or one with a coefficient under 0.05 eV Å.", "Spins at the conduction edge: the band's two branches lie within 1 meV of each other. Near the zone-boundary point k = (0, 0, 0.5) they have no splitting that is linear in k, or one with a coefficient under 0.05 eV Å.", "The remaining notes are on the crystal's structure and ground state.", "Its volume ends 5% smaller than in the measured structure from which it began. The calculation leaves out thermal and zero-point expansion."]}, "run_times": {"this_property": ["r²SCAN single point, 2 runs (61 atoms): 13 s (20 k-points) and 36 s (70 k-points) on 16 vCPUs (Intel Xeon).", "r²SCAN single point with band energies, 3 runs (61 atoms, 20 k-points): from 16 s (bands at 15 k-points) to 48 s (bands at 38 k-points) on 16 vCPUs, summing to 96 s.", "r²SCAN+SOC single point with band energies (61 atoms, 20 k-points, with a search for the band edges over many further k-points): 85 s on 16 vCPUs (AMD EPYC).", "Together these used 61 vCPU-minutes."]}}